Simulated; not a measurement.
{"material": "amorphous Ta₀.₇Ca₀.₃O₁.₂₅N₀.₅₃ on monolayer MoS₂", "family": "amorphous insulators on monolayer channels", "design": {"channel": "MoS2", "host": "Ta", "guest": "Ca", "share": 0.3, "nitrogen": 0.3}, "what": "one periodic stack of amorphous Ta₀.₇Ca₀.₃O₁.₂₅N₀.₅₃ and monolayer MoS₂, with two interfaces", "formula": "Ca12Mo12Ta28H8N22O53S24", "method": "A stack is periodic, with one perfect trigonal prismatic sheet of 12 formula units between the two faces of a film of the insulator. The film was melted and quenched alone by the learned potential PET-MAD, with every mass set to 25 u, and four hydrogens on each face, which extra anions balance (two H₂O in an oxide). Restraints kept it within 21 Å, the anions apart, and each hydrogen on an anion near its face. That potential, with D3's dispersion, laid the sheet on the film and set the stack's height. Then r²SCAN+rVV10 relaxed its atoms for up to about eight steps at Γ, and r²SCAN at one other k-point lined up the sheet and the film's middle by the potentials at their atoms. The insulator's edges are medians over 6 cells of the glass alone, which PET-MAD quenched and r²SCAN relaxed. They are from PBE0 with 1/ε∞ of exact exchange, in one snapshot of PET-MAD's zero-point and 300 K vibrations. The sheet is cut from the 2H crystal, as r²SCAN+rVV10 relaxes that. Its edges are the free sheet's in HSE06, each moved as spin–orbit coupling moves r²SCAN's. The code is our DFT code, but for the crystal, the spin–orbit shifts and the glass's ε∞, which are VASP's.", "check_against_measurements": {"summary": "This method failed its check, against 20 barriers for holes by photoemission on MoS₂ and WS₂ of one or more layers. A change of insulator was 1.31 eV off (root mean square), where 0.5 was allowed and predicting no change gives 1.28. The values were 1.0 eV off, and the worst, one each of TiO₂ and ZnO, 2.5 eV. Three changes of channel on silica were 0.95 eV off, against 0.57. Six conduction edges by internal photoemission were from 0.4 eV too low to 1.4 eV too high. These figures are from before hydrogen was tethered to the anions in the melt. The channel's gap, which the barrier for electrons subtracts, is unchecked, as are the density, the permittivity and the bonds.", "properties": {}}, "caveats": ["The barriers rest on the dipoles of the film's faces, which the potential and the assumed amount of hydrogen set, and the standard errors leave that out. The potential feels no long-range field, and nothing keeps a film unpolarised. So a stack's barriers are for the film's middle, between faces whose own can differ by 2 eV. An insulator that is grown on a sheet may meet it quite differently, and its screening of the sheet's gap isn't included.", "A stack has a gap if r²SCAN gives it over 0.3 eV at its one k-point. The others are averaged in, and the mean is unsound if they are the majority.", "By our own rule, a cell is partly crystallised if its cations' strongest Bragg peak is over half a perfect crystal's. Glassy ones have 0.15 to 0.4 of it, and some lie between.", "The hybrid's gaps of these glasses can miss those of real films by about 2 eV either way. Silica's is 9.9 eV against a measured 8.9 (Afanas'ev and Stesmans, 2000).", "The quick quench leaves defects in some films, such as molecules of water, or silicon with under four anions."], "this_stack": {"electron_barrier_ev": 1.384, "hole_barrier_ev": 0.726, "r2scan_gap_at_one_k_point_ev": 1.729}, "mean_of_all_stacks": {"electron_barrier_ev": 1.425, "hole_barrier_ev": 0.685, "percent_with_a_gap": 100.0}, "partly_crystallised": false, "strongest_bragg_peak_of_the_cations": 0.285, "closest_pair_across_without_hydrogen": {"atoms": "S–O", "angstrom": 2.85}, "hydrogens_on_no_anion": 0, "oxygens_with_two_or_more_hydrogens": 0, "quench_ps": 15.3, "structure_from_learned_potential": {"lattice_angstrom": [[11.0, 0.0, 0.0], [-5.5, 9.526, 0.0], [0.0, 0.0, 24.807]], "sites_fractional": [["Mo", 0.1364, 0.6511, 0.0463], ["S", 0.8017, 0.3176, 0.9834], ["S", 0.8006, 0.3163, 0.1084], ["Mo", 0.3031, 0.9843, 0.0467], ["S", 0.9689, 0.6513, 0.9838], ["S", 0.9686, 0.6517, 0.1085], ["Mo", 0.1364, 0.152, 0.0468], ["S", 0.8001, 0.8174, 0.9846], ["S", 0.8018, 0.8179, 0.1095], ["Mo", 0.303, 0.4842, 0.046], ["S", 0.9693, 0.1508, 0.9839], ["S", 0.9693, 0.1523, 0.1094], ["Mo", 0.4689, 0.8176, 0.0467], ["S", 0.1362, 0.4844, 0.9834], ["S", 0.1372, 0.4844, 0.1083], ["Mo", 0.4673, 0.3163, 0.046], ["S", 0.1367, 0.9856, 0.9847], ["S", 0.1356, 0.9844, 0.1091], ["Mo", 0.6339, 0.6506, 0.0466], ["S", 0.3017, 0.317, 0.9837], ["S", 0.303, 0.319, 0.1091], ["Mo", 0.8018, 0.9848, 0.0469], ["S", 0.4686, 0.6513, 0.9837], ["S", 0.4684, 0.6512, 0.1093], ["Mo", 0.6347, 0.1503, 0.0459], ["S", 0.3032, 0.8179, 0.984], ["S", 0.3024, 0.8177, 0.1093], ["Mo", 0.8012, 0.4835, 0.0463], ["S", 0.4682, 0.1496, 0.9837], ["S", 0.4696, 0.1513, 0.109], ["Mo", 0.9685, 0.8182, 0.0465], ["S", 0.6348, 0.4846, 0.9838], ["S", 0.633, 0.4829, 0.1083], ["Mo", 0.9689, 0.3176, 0.0462], ["S", 0.6354, 0.9836, 0.9837], ["S", 0.6351, 0.9852, 0.1092], ["N", 0.1733, 0.3656, 0.6026], ["Ta", 0.9908, 0.8158, 0.8126], ["Ca", 0.2629, 0.3279, 0.4148], ["N", 0.2642, 0.5922, 0.6894], ["O", 0.4294, 0.4403, 0.7591], ["O", 0.1801, 0.2899, 0.7016], ["O", 0.6908, 0.5223, 0.7854], ["N", 0.5387, 0.8605, 0.6501], ["O", 0.6495, 0.9313, 0.5399], ["O", 0.21, 0.6448, 0.7981], ["Ta", 0.1096, 0.4172, 0.6676], ["O", 0.9139, 0.2416, 0.6828], ["Ta", 0.5588, 0.0062, 0.4893], ["O", 0.1604, 0.601, 0.3234], ["N", 0.8062, 0.3799, 0.3041], ["Ta", 0.2423, 0.343, 0.7864], ["Ta", 0.9426, 0.1989, 0.4407], ["O", 0.7738, 0.0904, 0.2547], ["O", 0.2867, 0.6549, 0.5732], ["Ta", 0.7751, 0.3065, 0.6748], ["Ca", 0.9932, 0.9006, 0.625], ["Ta", 0.6675, 0.8498, 0.6979], ["N", 0.4938, 0.4914, 0.4448], ["N", 0.4141, 0.9167, 0.5506], ["Ta", 0.2265, 0.464, 0.3067], ["O", 0.0636, 0.3692, 0.4087], ["O", 0.7242, 0.0038, 0.7527], ["Ta", 0.5811, 0.6235, 0.3813], ["N", 0.7575, 0.4801, 0.6663], ["Ta", 0.2982, 0.1562, 0.3134], ["Ta", 0.0089, 0.4983, 0.7882], ["Ca", 0.3815, 0.0995, 0.7739], ["O", 0.0889, 0.7311, 0.4002], ["O", 0.0008, 0.7139, 0.28], ["O", 0.43, 0.2313, 0.3884], ["O", 0.496, 0.2507, 0.2883], ["Ta", 0.1097, 0.4647, 0.5476], ["Ta", 0.485, 0.7911, 0.5792], ["N", 0.7117, 0.3984, 0.4164], ["Ta", 0.1249, 0.0736, 0.5147], ["N", 0.3581, 0.8815, 0.3235], ["O", 0.3557, 0.5484, 0.3692], ["Ta", 0.765, 0.6121, 0.7188], ["Ta", 0.632, 0.2953, 0.3459], ["O", 0.1524, 0.9688, 0.3351], ["Ca", 0.4518, 0.039, 0.6487], ["O", 0.0806, 0.3637, 0.7849], ["Ta", 0.9824, 0.6235, 0.6411], ["Ca", 0.8429, 0.1117, 0.5909], ["O", 0.5192, 0.1544, 0.486], ["O", 0.0335, 0.3322, 0.2836], ["N", 0.9766, 0.4981, 0.7152], ["O", 0.9577, 0.0062, 0.5511], ["O", 0.3325, 0.4107, 0.8535], ["O", 0.524, 0.7573, 0.7616], ["Ca", 0.2187, 0.6133, 0.4247], ["Ca", 0.9615, 0.0999, 0.7435], ["O", 0.8535, 0.837, 0.7723], ["O", 0.552, 0.0649, 0.8299], ["Ta", 0.7091, 0.1533, 0.791], ["Ca", 0.6631, 0.557, 0.5994], ["O", 0.8535, 0.1065, 0.8336], ["Ta", 0.8445, 0.2074, 0.308], ["N", 0.519, 0.3103, 0.859], ["Ta", 0.5473, 0.3271, 0.4563], ["O", 0.7325, 0.5256, 0.2213], ["Ca", 0.7029, 0.8637, 0.8353], ["Ta", 0.521, 0.9226, 0.3609], ["Ta", 0.2067, 0.7905, 0.5479], ["O", 0.7699, 0.7217, 0.4073], ["N", 0.4576, 0.8746, 0.4346], ["O", 0.1943, 0.1085, 0.5952], ["O", 0.1718, 0.9197, 0.7993], ["O", 0.6037, 0.4359, 0.5214], ["O", 0.8833, 0.1096, 0.3656], ["N", 0.6583, 0.6736, 0.6812], ["O", 0.9597, 0.7415, 0.7012], ["N", 0.2377, 0.2816, 0.3231], ["Ta", 0.4203, 0.4638, 0.5192], ["Ta", 0.8808, 0.5297, 0.2528], ["O", 0.9609, 0.6341, 0.8189], ["O", 0.892, 0.6757, 0.5882], ["O", 0.848, 0.9665, 0.6649], ["N", 0.0491, 0.1035, 0.447], ["O", 0.6118, 0.6493, 0.8659], ["O", 0.3061, 0.2553, 0.5018], ["Ca", 0.5, 0.4351, 0.2409], ["N", 0.3378, 0.5257, 0.2459], ["O", 0.3624, 0.9048, 0.7248], ["O", 0.9498, 0.8777, 0.8779], ["N", 0.0895, 0.614, 0.507], ["O", 0.5954, 0.5171, 0.3289], ["Ta", 0.2851, 0.265, 0.6397], ["O", 0.5962, 0.7982, 0.3508], ["O", 0.433, 0.3934, 0.5977], ["N", 0.643, 0.129, 0.3516], ["Ta", 0.1567, 0.7772, 0.3311], ["N", 0.2687, 0.1536, 0.2327], ["N", 0.9974, 0.4651, 0.6108], ["O", 0.6862, 0.1923, 0.6159], ["O", 0.3595, 0.1798, 0.6832], ["Ca", 0.9392, 0.9352, 0.3729], ["O", 0.8378, 0.3424, 0.817], ["O", 0.1736, 0.1572, 0.7914], ["O", 0.7468, 0.1108, 0.46], ["O", 0.9815, 0.4811, 0.2041], ["N", 0.1553, 0.7947, 0.6197], ["O", 0.9781, 0.2872, 0.5142], ["O", 0.5262, 0.6449, 0.5541], ["N", 0.6395, 0.2055, 0.7282], ["O", 0.1477, 0.9155, 0.5099], ["Ca", 0.8924, 0.618, 0.4542], ["Ta", 0.3443, 0.7331, 0.7426], ["Ta", 0.5302, 0.485, 0.8292], ["O", 0.268, 0.4843, 0.4932], ["H", 0.3013, 0.1034, 0.2072], ["H", 0.0245, 0.4286, 0.218], ["H", 0.3589, 0.5961, 0.2159], ["H", 0.1825, 0.1511, 0.2171], ["H", 0.9095, 0.1731, 0.861], ["H", 0.4534, 0.2568, 0.8899], ["H", 0.606, 0.3008, 0.8616], ["H", 0.0121, 0.9254, 0.9079]]}, "structure_after_r2scan": {"lattice_angstrom": [[11.0, 0.0, 0.0], [-5.5, 9.526, 0.0], [0.0, 0.0, 24.807]], "sites_fractional": [["Mo", 0.1148, 0.6609, 0.0411], ["S", 0.7814, 0.3284, 0.9781], ["S", 0.7807, 0.3261, 0.1041], ["Mo", 0.2812, 0.9935, 0.0414], ["S", 0.947, 0.6605, 0.9786], ["S", 0.9486, 0.6604, 0.1048], ["Mo", 0.115, 0.1613, 0.0413], ["S", 0.7816, 0.8283, 0.9793], ["S", 0.7814, 0.8279, 0.1051], ["Mo", 0.2824, 0.4945, 0.0402], ["S", 0.9483, 0.161, 0.9785], ["S", 0.9492, 0.1624, 0.1046], ["Mo", 0.4481, 0.8277, 0.0412], ["S", 0.1147, 0.4946, 0.9776], ["S", 0.1176, 0.4946, 0.1029], ["Mo", 0.4478, 0.327, 0.0412], ["S", 0.1139, 0.9934, 0.9788], ["S", 0.1149, 0.9945, 0.1044], ["Mo", 0.6147, 0.6617, 0.0418], ["S", 0.2817, 0.3267, 0.9776], ["S", 0.2818, 0.3285, 0.1039], ["Mo", 0.7821, 0.9948, 0.042], ["S", 0.4495, 0.6621, 0.978], ["S", 0.447, 0.6607, 0.1042], ["Mo", 0.6151, 0.1607, 0.0409], ["S", 0.2814, 0.8275, 0.9781], ["S", 0.2813, 0.8271, 0.1043], ["Mo", 0.7812, 0.4939, 0.042], ["S", 0.4474, 0.1594, 0.9785], ["S", 0.4487, 0.1607, 0.1041], ["Mo", 0.9475, 0.827, 0.0419], ["S", 0.6155, 0.4954, 0.9796], ["S", 0.6128, 0.4936, 0.1045], ["Mo", 0.9483, 0.328, 0.0411], ["S", 0.616, 0.9938, 0.9782], ["S", 0.6146, 0.9945, 0.1043], ["N", 0.1782, 0.3603, 0.6033], ["Ta", 0.9671, 0.793, 0.7894], ["Ca", 0.2617, 0.3186, 0.4165], ["N", 0.2885, 0.5649, 0.6998], ["O", 0.5022, 0.4598, 0.7504], ["O", 0.1884, 0.2765, 0.6978], ["O", 0.7437, 0.5943, 0.7959], ["N", 0.532, 0.8444, 0.6626], ["O", 0.6498, 0.924, 0.5504], ["O", 0.2447, 0.6521, 0.7969], ["Ta", 0.1159, 0.4129, 0.6708], ["O", 0.9252, 0.2457, 0.6874], ["Ta", 0.5594, 0.9946, 0.4965], ["O", 0.1584, 0.5891, 0.3237], ["N", 0.8042, 0.3664, 0.3044], ["Ta", 0.2928, 0.3846, 0.7691], ["Ta", 0.9419, 0.1872, 0.4431], ["O", 0.7734, 0.0747, 0.2577], ["O", 0.2871, 0.6471, 0.5809], ["Ta", 0.7802, 0.303, 0.6792], ["Ca", 0.9887, 0.8936, 0.6283], ["Ta", 0.695, 0.8603, 0.7042], ["N", 0.493, 0.481, 0.4456], ["N", 0.4145, 0.9067, 0.5589], ["Ta", 0.2228, 0.4526, 0.3086], ["O", 0.0629, 0.3574, 0.41], ["O", 0.734, 0.0233, 0.7557], ["Ta", 0.5794, 0.6112, 0.383], ["N", 0.7446, 0.4625, 0.664], ["Ta", 0.2982, 0.1447, 0.3172], ["Ta", 0.0405, 0.5097, 0.7879], ["Ca", 0.3808, 0.0996, 0.7744], ["O", 0.0821, 0.7154, 0.4012], ["O", 0.9985, 0.6971, 0.2799], ["O", 0.4281, 0.2196, 0.3913], ["O", 0.4941, 0.2337, 0.291], ["Ta", 0.1127, 0.4591, 0.5501], ["Ta", 0.4874, 0.7822, 0.5891], ["N", 0.7115, 0.3837, 0.4181], ["Ta", 0.1281, 0.0622, 0.5162], ["N", 0.355, 0.8678, 0.3308], ["O", 0.3533, 0.5373, 0.3706], ["Ta", 0.706, 0.5654, 0.7168], ["Ta", 0.6334, 0.2838, 0.3476], ["O", 0.1486, 0.9548, 0.3355], ["Ca", 0.4536, 0.0284, 0.6525], ["O", 0.1097, 0.3701, 0.7777], ["Ta", 0.9784, 0.6159, 0.6469], ["Ca", 0.8522, 0.1127, 0.5922], ["O", 0.5235, 0.1451, 0.4905], ["O", 0.0302, 0.32, 0.2852], ["N", 0.9914, 0.5006, 0.7149], ["O", 0.9626, 0.0013, 0.5532], ["O", 0.3723, 0.4736, 0.8361], ["O", 0.5491, 0.7587, 0.7685], ["Ca", 0.2208, 0.607, 0.4267], ["Ca", 0.9851, 0.1149, 0.7518], ["O", 0.8421, 0.8642, 0.7637], ["O", 0.5725, 0.0863, 0.838], ["Ta", 0.7272, 0.1681, 0.7974], ["Ca", 0.6733, 0.5621, 0.5937], ["O", 0.875, 0.1182, 0.8374], ["Ta", 0.8432, 0.1934, 0.3106], ["N", 0.5371, 0.338, 0.8622], ["Ta", 0.5481, 0.3146, 0.4582], ["O", 0.7263, 0.5101, 0.2211], ["Ca", 0.7283, 0.8771, 0.8401], ["Ta", 0.5214, 0.9122, 0.3667], ["Ta", 0.2065, 0.779, 0.5555], ["O", 0.7689, 0.7084, 0.4084], ["N", 0.4608, 0.8665, 0.4406], ["O", 0.1988, 0.0939, 0.5958], ["O", 0.1387, 0.9362, 0.7762], ["O", 0.6141, 0.4354, 0.5193], ["O", 0.8801, 0.0967, 0.3691], ["N", 0.6744, 0.685, 0.6743], ["O", 0.9242, 0.707, 0.7112], ["N", 0.2398, 0.2721, 0.3243], ["Ta", 0.4212, 0.4587, 0.5197], ["Ta", 0.8757, 0.5149, 0.2519], ["O", 0.0073, 0.6525, 0.8153], ["O", 0.8998, 0.674, 0.5902], ["O", 0.8611, 0.9818, 0.6657], ["N", 0.0509, 0.0935, 0.4485], ["O", 0.6269, 0.6658, 0.8796], ["O", 0.3058, 0.2475, 0.5036], ["Ca", 0.4938, 0.4186, 0.2452], ["N", 0.3353, 0.5135, 0.2479], ["O", 0.3708, 0.9044, 0.7305], ["O", 0.9337, 0.8558, 0.8606], ["N", 0.0979, 0.611, 0.5097], ["O", 0.5924, 0.504, 0.3303], ["Ta", 0.2929, 0.2561, 0.6364], ["O", 0.5952, 0.7885, 0.3546], ["O", 0.4418, 0.3877, 0.5955], ["N", 0.6436, 0.118, 0.3551], ["Ta", 0.1523, 0.7644, 0.3329], ["N", 0.2749, 0.1477, 0.2349], ["N", 0.0046, 0.4653, 0.614], ["O", 0.6885, 0.1791, 0.6234], ["O", 0.3745, 0.1832, 0.6823], ["Ca", 0.9372, 0.9223, 0.3749], ["O", 0.8743, 0.3567, 0.8206], ["O", 0.2442, 0.2122, 0.7918], ["O", 0.7483, 0.095, 0.4672], ["O", 0.9702, 0.4625, 0.2014], ["N", 0.1538, 0.7859, 0.6287], ["O", 0.9826, 0.2834, 0.5158], ["O", 0.5235, 0.6385, 0.5558], ["N", 0.6529, 0.223, 0.7364], ["O", 0.15, 0.903, 0.5142], ["Ca", 0.8892, 0.6035, 0.4576], ["Ta", 0.378, 0.7394, 0.7406], ["Ta", 0.5654, 0.5199, 0.8345], ["O", 0.2711, 0.4824, 0.4949], ["H", 0.3076, 0.0945, 0.2111], ["H", 0.0126, 0.4104, 0.2166], ["H", 0.3564, 0.5841, 0.2179], ["H", 0.1848, 0.1379, 0.2196], ["H", 0.9346, 0.1866, 0.8637], ["H", 0.4572, 0.2809, 0.8881], ["H", 0.6146, 0.3163, 0.87], ["H", 0.0122, 0.9108, 0.8841]]}, "definitions": "The barrier for holes is the channel's valence edge less the insulator's, and that for electrons is the insulator's conduction edge less the channel's. By our own rule, the glass's valence edge passes over one filled level for every 20 anions, which in oxides usually puts it 0.2 to 0.7 eV under the highest, and with nitrogen can put it further. Its conduction edge passes over up to as many empty levels that are spread over fewer than ten atoms.", "run_times": ["r²SCAN and HSE06 on the channel in our DFT code, 2 runs (3 to 12 atoms): 8 to 30 s each on 16 vCPUs (AMD EPYC, Intel Xeon).", "melt, quench and vibrations of the glass with PET-MAD, 6 runs (103 atoms): 1,207 to 2,504 s each on 4 vCPUs (AMD EPYC, Intel Xeon).", "r²SCAN relaxation of the glass in our DFT code, 6 runs (103 atoms): 112 to 318 s each on 16 vCPUs (AMD EPYC, Intel Xeon).", "levels of the glass in our DFT code, once with HSE06 and twice with dielectric-dependent PBE0, 6 runs (103 atoms): 246 to 1,634 s each on 16 vCPUs (AMD EPYC, Intel Xeon).", "melt and quench of the film with PET-MAD, 16 runs (123 atoms): 855 to 2,671 s each on 4 vCPUs (AMD EPYC, Intel Xeon).", "relaxation of the sheet on the film with PET-MAD and D3, 16 runs (159 atoms): 214 to 642 s each on 4 vCPUs (AMD EPYC, Intel Xeon).", "r²SCAN+rVV10 relaxation of the stack in our DFT code, 16 runs (159 atoms): 57 to 133 s each on 16 vCPUs (AMD EPYC, Intel Xeon)."]}